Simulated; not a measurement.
{"formula": "Ti3B4", "space_group": "Immm", "property": "Seebeck coefficient against doping and temperature", "of": {"carriers": "electrons"}, "method": {"name": "Boltzmann equation at a constant relaxation time, on r²SCAN's bands with spin–orbit coupling", "program": "The DFT code and BoltzTraP2 26.3.1", "known_error": "In our tests on six undoped semimetals at 300 K, it had the wrong sign in four, and missed the measured coefficients by 9 to 177 μV/K. In later tests with the DFT code on ScAs and WSi₂, whose bands overlap by over 1 eV, it had the right signs, and missed their small coefficients by up to 7 μV/K. Our only test on a doped crystal whose bands overlap by over 0.1 eV in r²SCAN was Cu₃SbSe₄, which is really a semiconductor, and there it missed measured coefficients by up to 340 μV/K."}, "notes": ["Each mass is that of one parabolic band with as many electrons and the same conductivity or Seebeck coefficient. Those are of the electrons alone, and count the undoped crystal's own among them.", "The values without an axis are for grains of all orientations side by side.", "While one sign of carrier conducts, the coefficient depends on how the relaxation time changes with energy, and not on its length. The second set of values has scattering in proportion to the density of states, which in doped crystals missed measurements by more, nearly always falling short, and sometimes had the wrong sign. Among undoped semimetals it had the measured sign in CoSi, NbP, NbAs, TaAs and ScAs, but on r²SCAN's bands not in Fe₂VAl.", "Doping only moves the Fermi level in the static crystal's bands, which is crude at 10²¹ per cm³. Phonon drag and polarons are left out, and whether the crystal can be so doped or so heated isn't calculated."], "caution": "Some of these results are doubtful; see the notes after them.", "structure": {"cell": {"a": 3.033, "b": 3.256, "c": 13.721}, "sites": [["Ti", "2a", 0, 0, 0], ["Ti", "4j", 0.5, 0, 0.1852], ["B", "4i", 0, 0, 0.4357], ["B", "4j", 0.5, 0, 0.3683]], "relaxed_in": "r²SCAN", "starting_structure": "a calculated one from the Materials Project"}, "values": {"seebeck_coefficient_microvolt_per_K": null}, "ground_state": {"method": "r²SCAN", "program": "dft", "energy_above_hull_meV_per_atom": 0, "magnetic_order": "none"}, "notes_on_the_results": {"notes": ["The interpolation misses further points by about 12 meV, which is more than our check allows. So the figures are only a guide, and aren't counted as this crystal's values.", "The undoped crystal's own electrons and holes change the coefficient by 10 μV/K or more up to 10²¹ per cm³ at 300 K, up to 10²¹ at 600 K and up to 10²¹ at 900 K, and the second set's often at heavier doping and lower temperature too. Those values hang on the overlap, and on giving electrons and holes the same relaxation time. r²SCAN can close a real gap. HSE06 gives these bands no gap.", "The bands have an overlap of 1.66 eV, against an overlap of 1.69 eV without spin–orbit coupling. A narrow gap or an overlap can change much with the method, and these results with it.", "Within 0.3 eV of their bottom, the conduction bands have minima at a point near k = (0.42, 0.26, 0.01) (4 valleys). Here k is in the reciprocal axes of the conventional cell. Valleys with a barrier of under 15 meV between them count as one.", "BoltzTraP2 interpolated the bands from 630 k-points that symmetry leaves distinct, and misses further points in and around the overlap by about 12 meV.", "If the real crystal has a gap, even HSE06 may leave it too narrow or closed, since the structure was relaxed without one, which can move the bonds that set it.", "The undoped values hang on the overlap, and the coefficient above all on the assumption that electrons and holes have the same relaxation time.", "The highest power factor is sought among the dopings of 10¹⁷ to 10²¹ per cm³ that give the coefficient the carriers' own sign, and leave the Fermi level within 0.5 eV of the overlap. At 300, 600 and 900 K it is still rising at one of those limits. At 300, 600 and 900 K its coefficient is under 100 μV/K in size, so the carriers' own conduction of heat would leave a poor thermoelectric."]}, "run_times": {"this_property": ["r²SCAN+SOC single point with band energies, 3 runs (7 atoms, 720 k-points): from 10 s (bands at 110 k-points) to 13 s (bands at 265 k-points) on 16 vCPUs (AMD EPYC), summing to 35 s.", "BoltzTraP2, band interpolation and Boltzmann transport (7 atoms, 10 bands, 630 irreducible k-points): 11 s on 4 vCPUs (Intel Xeon).", "BoltzTraP2, band interpolation and search for valleys (7 atoms, 10 bands, 630 irreducible k-points): 7 s on 4 vCPUs (Intel Xeon).", "Together these used 11 vCPU-minutes."]}}